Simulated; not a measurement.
{"formula": "MnAsO4", "space_group": "P2_1/c", "property": "lattice thermal conductivity", "of": {"temperature_K": 600}, "method": {"name": "the phonons' Boltzmann equation with three-phonon, four-phonon and isotope scattering but none by spins, and wave-like tunnelling between branches, on forces from r²SCAN+U", "program": "The DFT code, phono3py 4.13 and FourPhonon 1.3, with our own scripts for the force constants", "known_error": "In our test of r²SCAN near 300 K on 7 crystals with such strongly damped phonons, it was typically a factor of 1.4 from the measured value, and mostly too low. None of those was a metal or a magnet, or held hydrogen."}, "notes": ["The conductivity is a mean over directions, for the perfect lattice as it is at 0 K, whether or not that survives to this temperature.", "The force constants were fitted to the forces in 70 randomly displaced supercells, with Born charges found by perturbation theory with PBEsol+U, on the crystal as relaxed in that, with a U of 3.9 eV on Mn.", "The forces are those of the ferromagnetic state that was calculated, at 0 K. Heat that the spins carry is left out, and so is their scattering of phonons. That scattering would lower the lattice's part, above all where the spins are disordered. In our test at 300 K, MnF₂, MnO and MnTe, and NiO and Fe₂O₃ with a U, came out at 0.7 to 1.4 times their measured conductivities, but Cr₂O₃ at 3.4 times.", "The strongest bonds set the cubic forces' share, which says little of a loosely held atom.", "The carriers' medians are weighted by the heat that each mode carries, and that of the free path needn't be the product of the other two. These medians follow whichever modes still carry the heat, so more scattering can raise them.", "Branches are counted from the lowest at each wavevector.", "The phonons' mesh has 225 wavevectors, and a listed mode's share of the heat is that of all its equivalent wavevectors together. The modes nearest Γ also stand for the longer waves that the mesh misses, so their shares, and those of the lowest frequencies, depend on the mesh. The four-phonon rates are sampled at random, so the lifetime and share of a mode that is scattered mostly that way can be far off.", "Tunnelling between branches is in the conductivity, and is left out of the shares of the heat and of the medians.", "An element's sites are numbered in the order in which the structure lists them.", "The heat capacity and the diffusivity too are the vibrations' alone.", "Wavevectors q are in the reciprocal axes of the conventional cell.", "The remaining notes are on the crystal's structure and ground state.", "In our tests on oxides, the gap in r²SCAN with a U missed measured ones by 0.5 eV on average, and was about as often too wide as too narrow.", "r²SCAN+U can choose the wrong magnetic order, or give one to a crystal that really has none."], "caution": "Some of these results are doubtful; see the notes after them.", "structure": {"cell": {"a": 4.806, "b": 8.964, "c": 7.993, "beta": 122.96}, "sites": [["Mn", "2a", 0, 0, 0], ["Mn", "2d", 0.5, 0, 0.5], ["As", "4e", 0.1825, 0.18, 0.7186], ["O", "4e", 0.1438, 0.1303, 0.2273], ["O", "4e", 0.1734, 0.6238, 0.9871], ["O", "4e", 0.2458, 0.1225, 0.9367], ["O", "4e", 0.4871, 0.6209, 0.7858]], "relaxed_in": "r²SCAN+U (U = 1.7 eV on Mn)", "starting_structure": "a measured one from the Crystallography Open Database"}, "values": {"conductivity_W_per_m_K": 2.0, "conductivity_by_axis_W_per_m_K": {"a": 2.1, "b": 2.1, "c": 2.3}, "principal_conductivities_W_per_m_K": [1.4, 2.1, 2.4], "isotopically_pure_conductivity_W_per_m_K": 2.0, "conductivity_in_100_nm_grains_W_per_m_K": 1.9, "conductivity_by_axis_within_one_100_nm_grain_W_per_m_K": {"a": 2.0, "b": 1.9, "c": 2.1}, "frequency_below_which_heat_is_carried_in_100_nm_grains_cm-1": {"50%": 90, "90%": 386}, "percent_of_heat_by_the_lowest_three_branches_in_100_nm_grains": 45, "lattice_thermal_diffusivity_mm2_per_s": 0.65, "isochoric_heat_capacity_MJ_per_m3_K": 3.1, "heat_carriers": {"median_free_path_nm": 4.0, "median_speed_km_per_s": 2.5, "median_lifetime_ps": 1.6, "percent_of_heat_capacity_that_carries_half_the_heat": 1.2}, "frequency_below_which_heat_is_carried_cm-1": {"50%": 73, "90%": 349}, "percent_of_heat_by_frequency_cm-1": {"0 to 50": 31, "50 to 100": 27, "100 to 150": 15, "150 to 200": 6, "200 to 250": 4, "250 to 300": 4, "300 to 350": 3, "350 to 400": 2, "400 to 450": 2, "450 to 500": 2, "over 500": 5}, "percent_of_heat_by_branch": {"1": 15, "2": 20, "3": 15, "4": 6, "5": 3, "6": 4, "7 to 72": 36}, "modes_that_carry_the_most_heat": [{"branch": 1, "at": "q = (0, 1/5, 0)", "equivalent_wavevectors": 2, "frequency_cm-1": 20, "speed_km_per_s": 2.5, "lifetime_ps": 34, "percent_of_heat": 3.3}, {"branch": 3, "at": "q = (0, 1/5, 0)", "equivalent_wavevectors": 2, "frequency_cm-1": 48, "speed_km_per_s": 5.7, "lifetime_ps": 6.1, "percent_of_heat": 3.2}, {"branch": 2, "at": "q = (1/9, 1/5, 0)", "equivalent_wavevectors": 4, "frequency_cm-1": 37, "speed_km_per_s": 3.1, "lifetime_ps": 10, "percent_of_heat": 3.2}, {"branch": 2, "at": "q = (0, 1/5, 0)", "equivalent_wavevectors": 2, "frequency_cm-1": 28, "speed_km_per_s": 3.6, "lifetime_ps": 13, "percent_of_heat": 2.8}, {"branch": 2, "at": "q = (1/9, 0, −1/5)", "equivalent_wavevectors": 2, "frequency_cm-1": 30, "speed_km_per_s": 3.2, "lifetime_ps": 14, "percent_of_heat": 2.8}, {"branch": 3, "at": "q = (1/9, 0, −1/5)", "equivalent_wavevectors": 2, "frequency_cm-1": 56, "speed_km_per_s": 5.8, "lifetime_ps": 4.2, "percent_of_heat": 2.8}, {"branch": 3, "at": "q = (0, 0, 1/5)", "equivalent_wavevectors": 2, "frequency_cm-1": 52, "speed_km_per_s": 5.5, "lifetime_ps": 4.2, "percent_of_heat": 2.6}, {"branch": 2, "at": "q = (0, 1/5, 1/5)", "equivalent_wavevectors": 4, "frequency_cm-1": 43, "speed_km_per_s": 3.3, "lifetime_ps": 6.9, "percent_of_heat": 2.4}], "heat_capacity_weighted_anharmonic_linewidth_percent_of_frequency": 6.0, "cubic_forces_at_classical_thermal_displacements_percent_of_harmonic": 22, "four_phonon_percent_of_heat_carrying_phonons_scattering": 25, "tunnelling_percent_of_conductivity": 38}, "ground_state": {"method": "r²SCAN+U", "program": "dft", "energy_above_hull_meV_per_atom": 0, "magnetic_order": "ferromagnetic"}, "notes_on_the_results": {"notes": ["The direction of the lowest principal value lies 22° from the normal to b and c.", "The conductivity would be 32% higher without four-phonon scattering, and unchanged in the relaxation-time approximation.", "Our own correction for the longest sound waves, which phono3py's mesh samples poorly, gives 9% of the conductivity.", "The grains' walls are taken to scatter every phonon. The conductivity in grains includes 0.76 W/(m K) of tunnelling, which was calculated again with the walls' scattering added to the modes' widths. The values by axis within one grain include tunnelling.", "Tunnelling isn't calculated again for the mean values without four-phonon scattering and with one isotope of each element, but is held at 0.76 W/(m K).", "By the fitted force constants, the lowest optical mode at Γ is 55 cm⁻¹, moving the atoms mostly along a, with 36% of its kinetic energy on O (14% on O3 and 11% on O4), 33% on Mn (20% on Mn1 and 13% on Mn2) and 31% on As; and the lowest mode of the waves that double the cell, at q = (0, 1/2, 0), is 41 cm⁻¹, moving the atoms mostly along a, with 35% of its kinetic energy on As, 35% on O (12% on O3) and 30% on Mn (17% on Mn1 and 13% on Mn2). A mode can be low because its atoms are heavy, so these shares needn't show which atom is held most loosely.", "At 600 K its phonons are strongly damped. Heat then also shifts their frequencies, which is left out, and can change the value by a third or more.", "A separate calculation of its harmonic spectrum, by frozen waves, found no imaginary mode at its own wavevectors."]}, "run_times": {"this_property": ["Drawing of randomly displaced supercells: 3 s on 4 vCPUs (Intel Xeon).", "r²SCAN+U single point, 74 runs (spin-polarised): from 24 s (72 atoms, 2×2×2 k-mesh) to 2.2 min (120 atoms, 12 k-points) on 16 vCPUs (AMD EPYC), summing to 68 min.", "PBEsol+U single point, 4 runs (24 atoms, spin-polarised): from 15 s (24 k-points, light settings) to 31 s (36 k-points) on 4 vCPUs (AMD EPYC), summing to 94 s.", "PBEsol+U single point (24 atoms, 144 k-points, spin-polarised): 18 s on 16 vCPUs (AMD EPYC).", "PBEsol+U search for the lowest filling of the orbitals, 2 runs (24 atoms, 12 k-points, spin-polarised, light settings): 13 to 23 s each on 4 vCPUs (AMD EPYC).", "PBEsol+U relaxation (24 atoms, 36 k-points, spin-polarised, 7 steps): 22 s on 16 vCPUs (AMD EPYC).", "PBEsol+U single point with band energies, 3 runs (24 atoms, 144 k-points, spin-polarised): from 26 s (bands at 22 k-points) to 39 s (bands at 86 k-points) on 16 vCPUs (AMD EPYC), summing to 94 s.", "PBEsol+U DFPT permittivity and Born charges with their ground state (24 atoms, 84 k-points, further k-points of its own for the field's response, spin-polarised): 2.3 min on 16 vCPUs (AMD EPYC).", "phono3py and FourPhonon, phonon Boltzmann transport with three-phonon scattering and randomly sampled four-phonon processes, after a fit of force constants to given forces (24 atoms, 225 three-phonon q-points): 7.4 min on 16 vCPUs (AMD EPYC).", "Together these used 21 vCPU-hours."]}}